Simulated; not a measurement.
{"material": "amorphous SiO₂/largely crystalline HfO₂ with an oxide layer of 75% Ti and 25% Eu", "family": "dipole layers between amorphous silica and largely crystalline hafnia", "design": {"dopant": "Eu", "codopant": "Ti", "share": 75}, "added_cations_1e14_per_cm2": {"Eu": 1.81, "Ti": 5.44}, "method": "Learned potentials made this structure. NEP89 quenched the two films, and PET-MAD relaxed them, and then, with every mass set to 25 u, melted the middle of the stack at 5000 K, held it at 3200 K for 4.5 ps, cooled it to 1400 K in 9 ps and then to 100 K, and relaxed it. r²SCAN in VASP at 420 eV (PAW, Γ point, dipole correction) then relaxed it for up to 12 steps, towards 0.12 eV/Å. Atoms tagged 0 stayed where the potentials put them, and those tagged 2 moved as one body. A threshold shift is the vacuum step of a blank, which is the same stack with a layer of HfO₂, less this stack's. The learned potential is poor for open 4f shells, so it melted Y in place of Eu, and only the DFT relaxation tells the two apart. There Eu is trivalent, with its 4f electrons held in the core, so their levels are left out of the gap. Our DFT code has no PAW file of Eu, Gd or Yb with 4f in the core, so VASP calculated these cells. The undoped ones are our DFT code's.", "check_against_measurements": "This method missed its check: for six elements, differences between mean shifts were 0.32 V off, where 0.25 was allowed and predicting no change gives 0.44. That supports a large change's direction, and not its size. The other quantities are unchecked. No measured shift was compared for Eu. Measured with Ti alone, in other stacks: about +0.25 V for 1 nm of its oxide (Maeng et al., Applied Physics Letters 96, 082905, 2010).", "limits": "There is no silicon channel, gate metal or fixed charge, and the layer was put at the interface by hand. The potentials have no explicit long-range electrostatics. PET-MAD's energies favour large dipoles more than r²SCAN's do, so it probably exaggerates differences between layers. The slab's free faces can set its gap. The melt's height is fixed by an assumed volume for each oxide, which the added thickness mostly repeats.", "note": "This is one small glass. Its step scatters from glass to glass by 0.6 to 1.2 V, depending on the layer, so only the mean of many is a prediction. A state's shares are of its weight inside VASP's PAW spheres, and another division would give other shares.", "zero_of_the_shifts": "The blank only adds HfO₂ to HfO₂, which should shift nothing, yet its vacuum step lies 0.26 ± 0.05 V from that of the stack with no layer, for an unknown cause. So the zero of these shifts is unsure by about that much, and those from the blank were mostly more negative than the measured ones. This layer's mean shift is negative from the blank and positive from the stack with no layer, so the calculation doesn't show which way it moves a threshold.", "threshold_shift_of_all_cells_V": {"mean": -0.197, "standard_error": 0.057, "cells": 125, "mean_from_the_stack_with_no_layer": 0.061}, "r2SCAN": {"vacuum_step_hafnia_less_silica_eV": -0.478, "slab_gap_eV": 2.475, "highest_filled_state_shares": {"O": 0.94, "Si": 0.0, "Hf": 0.06, "Ti": 0.0, "Eu": 0.0}, "lowest_empty_state_shares": {"O": 0.08, "Si": 0.0, "Hf": 0.04, "Ti": 0.88, "Eu": 0.0}, "threshold_shift_V": -1.016, "largest_force_left_eV_per_angstrom": 0.094, "dopants": {"Eu": {"effective_coordination_number": 5.1, "oxygen_bond_angstrom": 2.262, "share_of_its_oxygens_on_Si": 0.22, "share_of_its_oxygens_on_Hf": 0.56}, "Ti": {"effective_coordination_number": 4.42, "oxygen_bond_angstrom": 1.884, "share_of_its_oxygens_on_Si": 0.24, "share_of_its_oxygens_on_Hf": 0.68}}, "Si_O_Si_bridges": 44, "oxygens_on_one_Si": 8, "O_O_bonds": 0}, "HSE06_on_that_structure": {"slab_gap_eV": 3.64}, "structure_from_the_learned_potentials": {"cell_angstrom": [10.5, 10.5, 29.0], "elements": "O Si Si O O Si Si O O Si O O Si O O O O O Si O O O O O O O O O Si O O Si O O O Si Si O O O Si O O O Si O O Si O O Si Si Si O Si O O O O Si O O Si Si Si O Si Si O O O O Hf Hf O Hf Hf O O O Hf Hf O O O O O O O O O O Hf O O O Hf Hf Hf O O O O O O Hf O Hf O O O O O O O O O Hf Hf Hf O O O Hf O O O Hf O O Hf Hf Hf O O Hf O O Hf O O Hf O Hf Ti O O O O O Ti O O O Ti O O Eu O Eu O Ti O Ti O Ti O", "tags": "10001011111010010011000010101010111011110000100001011100011010100010011012111211221212221212222112122111222112121122222121111112121121222211112211111111111111111111111", "positions_angstrom": [[10.115, 0.075, 10.09], [2.773, 7.508, 6.13], [5.548, 6.995, 6.934], [3.584, 1.217, 7.875], [0.609, 1.251, 12.335], [3.217, 6.475, 8.64], [0.15, 4.914, 10.554], [2.846, 1.707, 10.276], [4.635, 10.156, 9.92], [8.605, 10.046, 14.15], [8.396, 2.472, 9.222], [2.497, 7.604, 7.729], [9.796, 0.634, 11.595], [8.548, 8.969, 5.972], [0.393, 4.509, 6.708], [5.036, 4.982, 15.161], [6.854, 7.806, 7.446], [10.115, 5.268, 9.071], [4.054, 1.083, 9.396], [9.476, 9.393, 15.338], [9.142, 8.653, 8.542], [6.147, 5.694, 6.172], [2.276, 0.732, 5.742], [8.913, 0.657, 7.509], [1.406, 3.897, 10.539], [10.33, 0.14, 5.365], [8.551, 1.811, 11.677], [8.212, 4.478, 7.416], [6.293, 8.294, 12.981], [4.796, 1.503, 5.592], [9.342, 4.2, 11.198], [2.027, 4.667, 6.662], [2.931, 6.767, 10.196], [6.012, 0.773, 11.957], [4.099, 4.088, 10.383], [0.05, 9.358, 8.963], [5.482, 3.603, 9.64], [6.881, 6.844, 13.199], [2.253, 8.141, 12.34], [9.269, 10.004, 12.655], [6.69, 4.342, 6.873], [7.545, 0.778, 5.249], [4.416, 7.71, 5.978], [2.776, 3.269, 6.252], [6.084, 10.204, 10.726], [5.593, 3.934, 8.015], [2.401, 5.958, 5.694], [9.656, 5.201, 7.524], [9.346, 6.672, 6.913], [5.348, 2.009, 9.693], [8.824, 0.057, 5.977], [2.8, 3.194, 10.94], [1.677, 7.442, 10.99], [0.958, 8.447, 9.95], [1.202, 10.078, 6.07], [2.55, 5.073, 8.15], [4.798, 6.534, 8.294], [0.602, 6.259, 11.343], [2.898, 2.967, 12.553], [6.364, 1.635, 6.006], [6.796, 3.902, 10.579], [6.475, 1.238, 7.588], [8.245, 3.134, 10.698], [3.366, 1.736, 6.359], [7.773, 1.135, 8.571], [0.888, 9.844, 7.66], [3.132, 8.162, 13.727], [8.456, 7.984, 7.238], [6.737, 3.186, 5.761], [2.779, 9.374, 14.75], [7.306, 0.069, 9.712], [1.851, 8.677, 5.476], [0.727, 5.294, 18.809], [4.524, 2.199, 23.326], [1.604, 3.326, 18.91], [8.072, 3.499, 19.548], [1.136, 8.909, 19.483], [2.773, 1.051, 23.75], [2.405, 4.2, 15.421], [3.544, 0.928, 17.293], [2.771, 10.117, 22.222], [6.276, 10.115, 22.221], [1.516, 6.982, 19.595], [4.524, 3.452, 21.744], [8.086, 3.697, 17.536], [6.276, 8.742, 23.69], [9.774, 8.741, 23.702], [8.035, 8.704, 21.739], [7.004, 1.858, 19.158], [2.771, 6.303, 23.751], [6.161, 10.102, 19.95], [4.524, 0.728, 21.935], [9.771, 4.862, 22.227], [8.023, 5.98, 21.931], [6.275, 1.05, 23.749], [9.954, 10.013, 20.047], [8.041, 0.175, 19.256], [4.523, 7.45, 23.322], [0.934, 1.734, 19.909], [1.015, 8.704, 21.739], [8.026, 3.454, 21.742], [3.252, 5.086, 19.961], [8.962, 4.179, 14.922], [3.111, 8.758, 18.683], [1.023, 0.731, 21.933], [2.77, 4.863, 22.229], [4.522, 5.977, 21.936], [2.36, 2.718, 17.029], [5.57, 7.354, 19.09], [6.275, 3.492, 23.697], [2.909, 6.746, 14.479], [8.026, 0.731, 21.93], [4.734, 8.448, 13.465], [6.321, 4.474, 20.015], [1.022, 3.453, 21.746], [2.769, 8.743, 23.69], [6.273, 6.302, 23.749], [8.026, 2.198, 23.324], [6.273, 4.864, 22.226], [9.245, 7.686, 16.741], [4.524, 8.702, 21.739], [10.239, 6.508, 15.272], [2.346, 10.48, 20.113], [4.328, 10.455, 19.037], [8.954, 0.836, 17.327], [9.512, 1.959, 19.785], [4.541, 6.957, 16.902], [8.025, 7.45, 23.322], [9.826, 6.342, 17.97], [9.769, 3.49, 23.7], [4.126, 0.034, 15.654], [9.079, 2.703, 16.242], [1.02, 7.451, 23.323], [9.773, 4.677, 20.077], [9.77, 6.298, 23.751], [9.774, 10.112, 22.224], [9.773, 1.047, 23.751], [1.021, 5.978, 21.935], [3.589, 6.825, 18.784], [3.971, 1.795, 19.641], [4.028, 3.659, 17.54], [4.562, 3.615, 19.516], [2.773, 3.492, 23.702], [1.022, 2.197, 23.328], [3.517, 5.774, 15.912], [6.371, 8.771, 11.421], [7.9, 8.891, 18.011], [5.279, 9.604, 17.133], [5.39, 1.225, 14.639], [8.245, 1.135, 14.527], [0.313, 4.84, 15.156], [6.469, 3.302, 13.467], [1.065, 1.06, 17.933], [7.124, 9.38, 13.942], [6.223, 7.999, 17.587], [0.567, 3.73, 13.641], [0.284, 8.969, 17.571], [7.118, 5.428, 14.716], [0.276, 1.457, 15.355], [4.288, 3.215, 14.217], [7.347, 6.985, 16.338], [6.758, 1.57, 13.418], [2.306, 5.869, 17.425], [1.315, 2.155, 13.752], [0.274, 3.794, 16.766], [0.003, 0.143, 16.714], [2.823, 1.708, 15.008]]}, "structure_after_r2SCAN": {"cell_angstrom": [10.5, 10.5, 29.0], "elements": "O Si Si O O Si Si O O Si O O Si O O O O O Si O O O O O O O O O Si O O Si O O O Si Si O O O Si O O O Si O O Si O O Si Si Si O Si O O O O Si O O Si Si Si O Si Si O O O O Hf Hf O Hf Hf O O O Hf Hf O O O O O O O O O O Hf O O O Hf Hf Hf O O O O O O Hf O Hf O O O O O O O O O Hf Hf Hf O O O Hf O O O Hf O O Hf Hf Hf O O Hf O O Hf O O Hf O Hf Ti O O O O O Ti O O O Ti O O Eu O Eu O Ti O Ti O Ti O", "tags": "10001011111010010011000010101010111011110000100001011100011010100010011012111211221212221212222112122111222112121122222121111112121121222211112211111111111111111111111", "positions_angstrom": [[10.107, 0.099, 10.008], [2.773, 7.508, 6.13], [5.548, 6.995, 6.934], [3.584, 1.217, 7.875], [0.575, 1.194, 12.23], [3.217, 6.475, 8.64], [0.12, 4.87, 10.547], [2.828, 1.644, 10.244], [4.632, 10.09, 9.806], [8.509, 9.871, 13.953], [8.37, 2.48, 9.21], [2.497, 7.604, 7.729], [9.749, 0.602, 11.514], [8.548, 8.969, 5.972], [0.393, 4.509, 6.708], [4.971, 4.95, 15.057], [6.854, 7.806, 7.446], [10.115, 5.268, 9.071], [4.054, 1.044, 9.381], [9.403, 9.217, 15.12], [9.142, 8.653, 8.542], [6.147, 5.694, 6.172], [2.276, 0.732, 5.742], [8.913, 0.657, 7.509], [1.348, 3.824, 10.454], [10.33, 0.14, 5.365], [8.508, 1.769, 11.622], [8.212, 4.478, 7.416], [6.214, 8.095, 12.807], [4.796, 1.503, 5.592], [9.294, 4.189, 11.178], [2.027, 4.667, 6.662], [2.911, 6.75, 10.189], [5.952, 0.617, 11.872], [4.042, 4.052, 10.316], [0.05, 9.358, 8.963], [5.451, 3.579, 9.625], [6.806, 6.649, 13.015], [2.167, 8.139, 12.286], [9.199, 9.908, 12.475], [6.69, 4.342, 6.873], [7.545, 0.778, 5.249], [4.416, 7.71, 5.978], [2.776, 3.269, 6.252], [6.067, 10.076, 10.629], [5.593, 3.934, 8.015], [2.401, 5.958, 5.694], [9.656, 5.201, 7.524], [9.346, 6.672, 6.913], [5.336, 1.983, 9.69], [8.824, 0.057, 5.977], [2.75, 3.15, 10.858], [1.633, 7.403, 10.96], [0.923, 8.412, 9.928], [1.202, 10.078, 6.07], [2.55, 5.073, 8.15], [4.798, 6.534, 8.294], [0.593, 6.203, 11.334], [2.843, 2.936, 12.46], [6.364, 1.635, 6.006], [6.756, 3.892, 10.561], [6.475, 1.238, 7.588], [8.199, 3.125, 10.693], [3.366, 1.736, 6.359], [7.773, 1.135, 8.571], [0.888, 9.844, 7.66], [3.07, 8.025, 13.641], [8.456, 7.984, 7.238], [6.737, 3.186, 5.761], [2.738, 9.227, 14.673], [7.309, 0.027, 9.67], [1.851, 8.677, 5.476], [0.667, 5.216, 18.702], [4.298, 2.123, 23.005], [1.44, 3.2, 18.66], [7.847, 3.468, 19.229], [0.982, 8.863, 19.204], [2.547, 0.975, 23.429], [2.225, 4.044, 15.222], [3.358, 0.836, 17.1], [2.545, 10.041, 21.902], [6.051, 10.039, 21.9], [1.413, 6.97, 19.38], [4.298, 3.376, 21.423], [7.884, 3.717, 17.205], [6.05, 8.666, 23.37], [9.548, 8.666, 23.381], [7.809, 8.628, 21.418], [6.84, 1.813, 18.766], [2.546, 6.228, 23.43], [5.995, 10.075, 19.69], [4.298, 0.652, 21.614], [9.546, 4.786, 21.906], [7.798, 5.904, 21.61], [6.049, 0.974, 23.428], [9.806, 10.018, 19.749], [7.865, 0.148, 19.0], [4.298, 7.374, 23.002], [0.681, 1.632, 19.639], [0.79, 8.628, 21.418], [7.8, 3.378, 21.421], [2.946, 4.99, 19.688], [8.899, 3.85, 14.617], [2.926, 8.716, 18.393], [0.797, 0.655, 21.613], [2.545, 4.787, 21.908], [4.297, 5.901, 21.615], [2.162, 2.592, 16.799], [5.377, 7.291, 18.95], [6.05, 3.416, 23.376], [2.763, 6.598, 14.336], [7.8, 0.655, 21.61], [4.658, 8.249, 13.3], [6.087, 4.405, 19.7], [0.797, 3.377, 21.426], [2.544, 8.667, 23.37], [6.048, 6.226, 23.428], [7.8, 2.122, 23.003], [6.048, 4.788, 21.905], [9.095, 7.583, 16.585], [4.299, 8.626, 21.418], [9.756, 6.3, 15.043], [2.177, 10.432, 19.837], [4.149, 10.389, 18.816], [8.817, 0.694, 17.062], [9.28, 1.929, 19.452], [4.369, 6.895, 16.749], [7.8, 7.374, 23.001], [9.826, 6.285, 17.759], [9.544, 3.414, 23.38], [4.024, -0.039, 15.505], [8.958, 2.581, 16.098], [0.794, 7.375, 23.002], [9.56, 4.602, 19.775], [9.545, 6.222, 23.43], [9.548, 10.036, 21.903], [9.548, 0.971, 23.431], [0.796, 5.902, 21.614], [3.415, 6.809, 18.582], [3.855, 1.734, 19.346], [3.834, 3.592, 17.247], [4.328, 3.556, 19.238], [2.548, 3.417, 23.381], [0.797, 2.121, 23.008], [3.392, 5.63, 15.793], [6.315, 8.609, 11.255], [7.77, 8.826, 17.838], [5.15, 9.552, 16.971], [5.362, 1.104, 14.544], [8.174, 0.947, 14.376], [0.12, 4.712, 14.923], [6.438, 3.196, 13.344], [0.88, 0.949, 17.698], [7.054, 9.178, 13.76], [6.084, 7.943, 17.454], [0.498, 3.743, 13.365], [0.154, 8.866, 17.316], [7.154, 5.315, 14.654], [0.216, 1.411, 15.153], [4.281, 3.128, 14.135], [7.188, 6.912, 16.26], [6.708, 1.454, 13.304], [2.145, 5.773, 17.246], [1.281, 2.162, 13.602], [0.107, 3.678, 16.555], [-0.121, 0.013, 16.434], [2.751, 1.572, 14.813]]}, "run_times": ["melt and quench of 2 cells with the learned potential PET-MAD, 64 runs (167 atoms): 2,162 to 5,588 s each on 4 vCPUs (AMD EPYC, Intel Xeon).", "r²SCAN relaxation in VASP, 128 runs (167 atoms): 905 to 18,581 s each on 16 vCPUs (AMD EPYC, Intel Xeon).", "HSE06 single point in VASP, 4 runs (167 atoms): 1,545 to 2,309 s each on 16 vCPUs (AMD EPYC)."]}